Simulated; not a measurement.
{"formula": "YRhTe", "space_group": "F-43m", "property": "Seebeck coefficient against doping and temperature", "of": {"carriers": "holes"}, "method": {"name": "Boltzmann equation at a constant relaxation time, on HSE06's bands with spin–orbit coupling, as our own script fitted them to its levels and r²SCAN's", "program": "The DFT code and BoltzTraP2 26.3.1", "known_error": "In our tests on 16 doped crystals with gaps under 1 eV in r²SCAN, it missed 66 measured coefficients by 20 μV/K in the median, and nine in ten by under 70."}, "notes": ["BoltzTraP2 interpolated the bands from 95 k-points that symmetry leaves distinct, and misses further points near the edges by about 1 meV.", "Each mass is that of one parabolic band with as many holes and the same conductivity or Seebeck coefficient. Those are of the holes alone, and count the undoped crystal's own among them.", "While one sign of carrier conducts, the coefficient depends on how the relaxation time changes with energy, and not on its length. The second set of values has scattering in proportion to the density of states, which in doped crystals missed measurements by more, nearly always falling short, and sometimes had the wrong sign.", "Doping only moves the Fermi level in the static crystal's bands, which is crude at 10²¹ per cm³. Phonon drag and polarons are left out, and whether the crystal can be so doped or so heated isn't calculated."], "caution": "Some of these results are doubtful; see the notes after them.", "structure": {"cell": {"a": 6.501}, "sites": [["Y", "4a", 0, 0, 0], ["Rh", "4c", 0.25, 0.25, 0.25], ["Te", "4b", 0.5, 0.5, 0.5]], "relaxed_in": "r²SCAN", "starting_structure": "a calculated one from the Alexandria database"}, "values": {"net_doping_per_cm3": [1e+18, 1e+19, 1e+20, 1e+21], "seebeck_coefficient_microvolt_per_K": {"300 K": [361, 180, 64, null], "600 K": [471, 279, 124, null], "900 K": [482, 348, 178, 78]}, "seebeck_coefficient_with_scattering_by_density_of_states_microvolt_per_K": {"300 K": [297, 120, 23, null], "600 K": [394, 203, 56, null], "900 K": [414, 260, 93, 12]}, "conductivity_over_relaxation_time_1e18_per_ohm_m_s": {"300 K": [0.12, 1.2, 9.3, null], "600 K": [0.11, 1.0, 8.7, null], "900 K": [0.1, 0.9, 8.1, 56]}, "undoped_seebeck_coefficient_microvolt_per_K": {"600 K": 148, "900 K": 74}, "undoped_seebeck_coefficient_with_scattering_by_density_of_states_microvolt_per_K": {"600 K": 87, "900 K": 168}, "undoped_conductivity_over_relaxation_time_1e18_per_ohm_m_s": {"600 K": 0.0014, "900 K": 0.04}, "undoped_carriers_of_each_sign_per_cm3": {"600 K": 7700000000000000.0, "900 K": 2.6e+17}, "fermi_level_below_the_valence_band_top_eV": {"300 K": [-0.04, 0.03, 0.17, null], "600 K": [-0.15, -0.02, 0.15, null], "900 K": [-0.28, -0.1, 0.12, 0.48]}, "conductivity_mass_in_electron_masses": {"300 K": [0.23, 0.24, 0.3, null], "600 K": [0.27, 0.27, 0.32, null], "900 K": [0.31, 0.31, 0.35, 0.5]}, "seebeck_mass_in_electron_masses": {"300 K": [0.36, 0.37, 0.47, null], "600 K": [0.42, 0.43, 0.51, null], "900 K": [0.49, 0.5, 0.57, 0.91]}, "highest_power_factor_over_relaxation_time_1e10_W_per_m_K2_s": {"300 K": 4.3, "600 K": 16, "900 K": 34}, "doping_at_that_power_factor_per_cm3": {"300 K": 5e+20, "600 K": 8e+20, "900 K": 1e+21}, "seebeck_coefficient_at_that_power_factor_microvolt_per_K": {"300 K": 34, "600 K": 57, "900 K": 78}, "with_a_coefficient_of_at_least_100_microvolt_per_K": {"highest_power_factor_over_relaxation_time_1e10_W_per_m_K2_s": {"300 K": 4.2, "600 K": 14, "900 K": 33}, "doping_at_that_power_factor_per_cm3": {"300 K": 3e+19, "600 K": 2e+20, "900 K": 5e+20}, "seebeck_coefficient_at_that_power_factor_microvolt_per_K": {"300 K": 111, "600 K": 101, "900 K": 101}}, "gap_of_these_bands_eV": 0.79}, "ground_state": {"method": "r²SCAN", "program": "dft", "energy_above_hull_meV_per_atom": 0, "magnetic_order": "none"}, "notes_on_the_results": {"notes": ["The bands are r²SCAN's, corrected by a fit to HSE06's own levels at 58 k-points. Near the edges the fit misses a point that is left out of it by about 4 meV, on average.", "The bands have a gap of 0.79 eV, against a gap of 0.54 eV in r²SCAN with spin–orbit coupling.", "Within 0.3 eV of their top, the valence bands have maxima at Γ (one valley, shared by 2 bands).", "The undoped crystal's own electrons and holes change the coefficient by 10 μV/K or more up to 10¹⁸ per cm³ at 900 K, and the second set's often at heavier doping and lower temperature too. Those values hang on the gap, and on giving electrons and holes the same relaxation time.", "The undoped values hang on the gap, and the coefficient above all on the assumption that electrons and holes have the same relaxation time. At 600 K they hold only for a perfect crystal, since a real one's defects can outnumber so few carriers. At 300 K the gap is too wide for the sums to give them.", "A null Seebeck coefficient at one doping is where the Fermi level would lie over 0.5 eV beyond the gap, which wasn't calculated.", "The highest power factor is sought among the dopings of 10¹⁷ to 10²¹ per cm³ that give the coefficient the carriers' own sign, and leave the Fermi level within 0.5 eV of the gap. At 900 K it is still rising at one of those limits. At 300, 600 and 900 K its coefficient is under 100 μV/K in size, so the carriers' own conduction of heat would leave a poor thermoelectric.", "The remaining notes are on the crystal's structure and ground state.", "Without spin–orbit coupling, a narrow gap in r²SCAN of a compound of Sb, Te, Hg or Tl can be too wide as well as too narrow."]}, "run_times": {"this_property": ["r²SCAN+SOC single point with band energies, 7 runs (3 atoms, 7×7×7 k-mesh): from 6 s (bands at 10 k-points) to 17 s (bands at 50 k-points) on 4 vCPUs, summing to 73 s.", "Gaussian-process model of a hybrid's correction to the bands, 3 runs: 1 to 2 s each on 4 vCPUs (AMD EPYC), summing to 4 s.", "HSE06+SOC single point with band energies, 2 runs (3 atoms, 5×5×5 k-mesh, light settings): 68 s (bands at 20 k-points) and 93 s (bands at 28 k-points) on 16 vCPUs (Intel Xeon).", "BoltzTraP2, band interpolation and Boltzmann transport (3 atoms, 14 bands, 95 irreducible k-points): 23 s on 4 vCPUs (AMD EPYC).", "BoltzTraP2, band interpolation and search for valleys (3 atoms, 14 bands, 95 irreducible k-points): 24 s on 4 vCPUs (AMD EPYC).", "Together these used 51 vCPU-minutes."]}}